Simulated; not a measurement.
{"formula": "YNb3Fe8", "space_group": "P3m1", "property": "relaxed structure and formation energy", "method": {"name": "r²SCAN", "program": "dft", "known_error": "On magnetic metals in our tests, it missed measured formation enthalpies by 0.08 eV per atom and volumes by 2% on average. Its competing phases and elements may have used any of our builds. Put on one zero, their energies agreed within 0.13 meV per atom in nine of ten, but about one magnetic run in fifty ended in another state."}, "notes": ["A learned potential took the relaxation's first steps, and DFT finished it. No distortion of lower symmetry was looked for, except any that an order of spins or orbitals brings, so the crystal may be unstable against one.", "The hull is built from a list of measured and predicted phases of these elements, in the same method. Most of those were relaxed by a learned potential and then loosely by DFT, which in a few left the potential's cell as it was.", "In our tests the cohesive energies of 22 transition metals missed by 0.4 eV per atom on average, and a compound carries its elements' errors in proportion.", "The states at the Fermi level are averaged over about 0.1 eV.", "A label such as Nb1 counts that element's sites, in the structure's order.", "The formation energy is relative to hcp Y (ferromagnetic in r²SCAN, unlike the real metal; the moments lower that metal by about 40 meV per Y atom), bcc Nb and ferromagnetic bcc Fe.", "Our list of phases has no other structure of this formula, so none was compared.", "r²SCAN puts the magnetic metals Cr, Fe and Co too low in energy beside many of their compounds, so one that has been made can seem unstable, most of all where that element is among its competing phases. In our tests, the formation energies of CoSb, Co₂P, Zr₂Co, HfCo₂, FeGe, FeSi and Cr₃Si lay about 0.1 to 0.2 eV per atom above measured ones, but those of Pt's alloys with Cr or Fe (CrPt₃, FePt, FePt₃ and Fe₃Pt) lay about as far below.", "A non-collinear magnetic order, of which none was calculated, may be lower.", "r²SCAN can give a metal moments that are too large, or that the real one lacks, and can choose the wrong order."], "values": {"formation_energy_eV_per_atom": 0.023, "energy_above_hull_meV_per_atom": 49, "cohesive_energy_eV_per_atom": 5.04, "band_gap_eV": 0.0, "states_at_fermi_level_per_eV_per_atom": 0.77, "unenhanced_sommerfeld_coefficient_mJ_per_K2_per_mol_of_atoms": 1.82, "density_g_per_cm3": 7.8, "volume_Å3_per_atom": 14.45, "magnetic_order": "ferrimagnetic", "kind_of_order_is_decided_in_this_method": true, "net_moment_μB_per_formula_unit": 16.47, "dimensions_of_bonding": 3, "is_polar": true, "nearest_neighbours_Å": {"Fe–Fe": 2.45, "Nb–Fe": 2.77, "Y–Fe": 2.91}, "neighbours": {"Y": "12 Fe (3 at 2.91, 6 at 2.93 and 3 at 2.96 Å) and 4 Nb (3 at 3.07 and 1 at 3.16 Å)", "Nb1": "12 Fe (3 at 2.77, 3 at 2.89 and 6 at 2.95 Å), 3 Nb at 2.99 Å and 1 Y at 3.16 Å", "Nb2": "12 Fe (3 at 2.83, 3 at 2.90 and 6 at 2.91 Å) and 4 Nb (3 at 2.99 and 1 at 3.01 Å)", "Nb3": "12 Fe (6 at 2.89, 3 at 2.93 and 3 at 3.03 Å), 1 Nb at 3.01 Å and 3 Y at 3.07 Å", "Fe1": "6 Fe (3 at 2.45 and 3 at 2.46 Å) and 6 Nb (3 at 2.89 and 3 at 2.90 Å) [icosahedron]", "Fe2": "6 Fe at 2.53 Å, 3 Y at 2.91 Å and 3 Nb at 2.93 Å [icosahedron]", "Fe3": "6 Fe at 2.45 to 2.53 Å, 4 Nb (1 at 2.83, 2 at 2.95 and 1 at 3.03 Å) and 2 Y at 2.93 Å [icosahedron]", "Fe4": "6 Fe at 2.46 to 2.53 Å, 5 Nb (1 at 2.77, 2 at 2.89 and 2 at 2.91 Å) and 1 Y at 2.96 Å [icosahedron]"}, "lowest_mixture_of_other_formulas": [{"formula": "Nb6Fe7", "space_group": "R-3m", "share_of_atoms": 0.51, "formation_energy_eV_per_atom": -0.033, "structure_is_from": "the Materials Project"}, {"formula": "Y6Fe23", "space_group": "Fm-3m", "share_of_atoms": 0.403, "formation_energy_eV_per_atom": -0.017, "structure_is_from": "the Materials Project"}, {"formula": "NbFe5", "space_group": "F-43m", "share_of_atoms": 0.087, "formation_energy_eV_per_atom": -0.019, "structure_is_from": "Alexandria"}], "energy_above_that_mixture_meV_per_atom": 49}, "structure": {"cell": {"a": 4.965, "c": 8.125}, "sites": [["Y", "1a", 0, 0, 0], ["Nb", "1a", 0, 0, 0.3895], ["Nb", "1b", "1/3", "2/3", 0.4935], ["Nb", "1b", "1/3", "2/3", 0.8638], ["Fe", "1c", "2/3", "1/3", 0.4359], ["Fe", "1c", "2/3", "1/3", 0.9364], ["Fe", "3d", 0.4988, 0.5012, 0.1924], ["Fe", "3d", 0.8342, 0.1658, 0.6811]], "relaxed_in": "r²SCAN", "before_relaxation": {"source": "a calculated one from the Alexandria database", "space_group": "P3m1", "cell": {"a": 4.91, "c": 8.038}, "sites": [["Y", "1a", 0, 0, 0], ["Nb", "1a", 0, 0, 0.3852], ["Nb", "1b", "1/3", "2/3", 0.4948], ["Nb", "1b", "1/3", "2/3", 0.8603], ["Fe", "1c", "2/3", "1/3", 0.437], ["Fe", "1c", "2/3", "1/3", 0.9342], ["Fe", "3d", 0.4982, 0.5018, 0.1932], ["Fe", "3d", 0.8339, 0.1661, 0.6804]]}}, "run_times": {"relaxation_and_ground_state": ["The learned potential PET-OMat, first guess at the structure, which DFT may not use (12 atoms): 6 s on 4 vCPUs (AMD EPYC).", "r²SCAN single point (12 atoms, 75 k-points, spin-polarised): 71 s on 4 vCPUs (Intel Xeon).", "r²SCAN relaxation, 3 runs (spin-polarised): from 21 s (12 atoms, 288 k-points, 6 steps) to 54 s (12 atoms, 288 k-points, 8 steps) on 16 vCPUs (AMD EPYC), summing to 97 s.", "r²SCAN single point, 18 runs (12 atoms, light settings): from 21 s (240 k-points) to 2.1 min (240 k-points, spin-polarised) on 4 vCPUs (Intel Xeon), summing to 16 min.", "r²SCAN single point, 52 runs (spin-polarised): from 10 s to 96 s (both of those: 24 atoms, 144 k-points, light settings) on 16 vCPUs, summing to 29 min.", "r²SCAN single point with band energies (12 atoms, 600 k-points, bands at 173 k-points, spin-polarised): 60 s on 16 vCPUs (Intel Xeon).", "Together these used 9.4 vCPU-hours."]}}